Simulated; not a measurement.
{"material": "MgIn", "space_group": "P4/mmm (123)", "method": "Plane-wave PAW DFT in our DFT code, on a perfect, fully ordered crystal, which may really be disordered, or stable only at another pressure or temperature. The main method, r²SCAN, relaxed it at 0 K within its space group, and searched its primitive cell for a lower electronic or magnetic state. Its Fermi surface is in r²SCAN, PBEsol, LAK (the meta-GGA of Lebeda, Aschebrock and Kümmel), HSE06 and r²SCAN with spin–orbit coupling, all from that structure and any moments, with no further search. Spin–orbit coupling is left out unless it's named. The interpolated bands were cut into sheets at a row of energies, for a thermal mean at 295 K, and Chambers's formula was summed over the electrons' semiclassical orbits on them, without magnetic breakdown. Except in any section on phonons, the scattering isn't calculated. Every state is assumed to have either the same mean free path λ or the same relaxation time, whose size then cancels from the weak-field Hall coefficient. In r²SCAN, PBEsol, HSE06 and r²SCAN with spin–orbit coupling the sheets are the program's coarser ones, since the run with the usual ones failed. The Hall tensors for assumed scattering in r²SCAN, PBEsol, HSE06 and r²SCAN with spin–orbit coupling, at 295 K, and any bands' parts of them, come instead from further runs, in which our own code summed the weak-field limit of Chambers's formula over the sheets' triangles, with no orbits. Those sheets were cut at the usual accuracy, though in PBEsol, HSE06 and r²SCAN with spin–orbit coupling without the program's optional refinement.", "definitions": "The Hall tensor R is that of E = (R B) × J, and is negative for electrons. Its mean is a third of its trace. The Hall density is 1/|eR|, from that mean, and counts the carriers only for a single round pocket. ρλ is the resistivity times an equal path, and its mean is that of the mean conductivity. The Hall mobility is the size of the mean R over the mean resistivity, so in an anisotropic metal it mixes directions. It's left out where the anisotropy is extreme, or puts it above the mobility for every choice of axes. The ballistic conductance is per area of the named plane. x lies along a, y in the plane of a and b, and z at right angles to both.", "tests": "Our tests, as shares of a Hall tensor's largest component (or of 0.5e-10 m³/C, if that is more), for assumed scattering: in the main method, finer meshes and sheets moved about 4,000 metals' tensors at 0 K by a median 0.3%, about one in 100 by over 10%, and the worst by 56%. Our own sum over the triangles stands in for the orbits where the usual sheets failed, where ρλ differs over tenfold between directions, or where the tensors at 0 and 295 K lie very far apart. In PBEsol, VASP with BoltzTraP2 repeated 131 cells of up to 8 atoms within a median 2.5% for equal paths and 5% for equal times, though a tenth were over about 20% off, and the worst 73%. The finer settings moved the mean transverse magnetoresistance at 100 T nm by a median 0.3% of itself and up to 20%, where it's over 0.001%. HSE06's k-mesh is twice as coarse as the others', and neither it nor the phonons' meshes were tested.", "lab_check": "Our Hall coefficients missed their lab check, which was fixed beforehand for equal paths. In 15 nonmagnetic compounds at room temperature, two of them silicides and none an aluminide, the main method's differed from the measured ones by a median 59%, with one sign wrong, and 5 of 14 elements' signs were wrong too. For equal times the compounds' differed by 57%, with no sign wrong. With the phonons' own scattering they differed by 39%, with no sign wrong, in the 14 that gave a value. Most of the measurements are of films or were read off figures, and three doubtful ones were left out. Other studies of three of our worst misses, which we looked for only afterwards, differ from those used by up to tenfold and lie nearer to ours, so these figures may overstate our errors up to twofold.", "series": ["The In–Mg system: Hall coefficients"], "doubts": ["Some of these results are doubtful; see the notes after them."], "with_the_phonons'_scattering": {"method": "The linearised Boltzmann equation was solved at 295 K, at each functional's own 0 K lattice and without spin–orbit coupling, with harmonic phonons and their couplings from density-functional perturbation theory. It leaves out thermal expansion, anharmonicity, defects and all other scattering. The mean free path is ρλ over the resistivity, averaged over three axes.", "by_method": {"r²SCAN": {"Hall_coefficient_1e-10_m3_C": {"field along a": -0.149, "field along c": -0.19, "mean": -0.163}, "resistivity_uohm_cm": {"along a": 5.01, "along c": 6.11, "mean": 5.33}, "mean_free_path_nm": 15.1, "Hall_mobility_cm2_V_s": 3.1, "cell_lengths_A": [3.22, 3.22, 4.376]}, "PBEsol": {"Hall_coefficient_1e-10_m3_C": {"field along a": -0.154, "field along c": -0.177, "mean": -0.162}, "resistivity_uohm_cm": {"along a": 4.79, "along c": 5.97, "mean": 5.13}, "mean_free_path_nm": 15.0, "Hall_mobility_cm2_V_s": 3.2, "cell_lengths_A": [3.217, 3.217, 4.343]}, "RPBE": {"Hall_coefficient_1e-10_m3_C": {"field along a": 0.004, "field along c": 0.261, "mean": 0.09}, "resistivity_uohm_cm": {"along a": 5.71, "along c": 7.13, "mean": 6.11}, "mean_free_path_nm": 13.1, "Hall_mobility_cm2_V_s": 1.5, "cell_lengths_A": [3.321, 3.321, 4.442]}}, "the_resistivity's_lab_check": "This method missed its lab check. At room temperature the main method differed from the measured phonon-limited resistivities of 10 compounds by a factor of 1.6 on average (7 too low). Studies of one compound can differ by 70%. It differed from 16 less certain values, most of which include defects' resistance, by a factor of 1.9 on average (15 too low).", "notes_on_the_results": {"doubts": ["With the phonons' scattering, the methods disagree on the mean Hall coefficient's sign."]}}, "Hall_coefficient_at_295_K_for_assumed_scattering_1e-10_m3_C": {"r²SCAN": {"equal_mean_free_paths": {"field along a": -0.223, "field along c": 0.095, "mean": -0.117}, "equal_relaxation_times": {"field along a": -0.165, "field along c": 0.015, "mean": -0.105}}, "PBEsol": {"equal_mean_free_paths": {"field along a": -0.353, "field along c": -0.095, "mean": -0.267}, "equal_relaxation_times": {"field along a": -0.281, "field along c": -0.061, "mean": -0.208}}, "LAK": {"equal_mean_free_paths": {"field along a": -0.287, "field along c": -0.081, "mean": -0.218}, "equal_relaxation_times": {"field along a": -0.184, "field along c": -0.019, "mean": -0.129}}, "HSE06": {"equal_mean_free_paths": {"field along a": -0.319, "field along c": -0.101, "mean": -0.246}, "equal_relaxation_times": {"field along a": -0.255, "field along c": -0.056, "mean": -0.188}}, "r²SCAN with spin–orbit coupling": {"equal_mean_free_paths": {"field along a": -0.407, "field along c": 0.004, "mean": -0.27}, "equal_relaxation_times": {"field along a": -0.299, "field along c": -0.068, "mean": -0.222}}}, "its_mean_for_equal_paths": {"sign": "All 5 methods with a value have it negative, though they share that assumption.", "range_across_methods_1e-10_m3_C": 0.153, "as_percent_of_their_mean_size": 68.0}, "by_band_in_r²SCAN_for_equal_paths": {"about": "The bands near the Fermi level, upwards in energy, but for those with next to no part. Two that a screw axis sticks together on a face of the zone count as one.", "bands": [{"percent_of_the_conductivity": 3.8, "part_of_the_mean_Hall_coefficient_1e-10_m3_C": 0.467}, {"percent_of_the_conductivity": 83.6, "part_of_the_mean_Hall_coefficient_1e-10_m3_C": -0.019}, {"percent_of_the_conductivity": 12.6, "part_of_the_mean_Hall_coefficient_1e-10_m3_C": -0.565}]}, "magnetoresistance": {"about": "The rise of the resistivity in a field, in % and to no finer than 0.001, for equal paths. It depends only on the field times the path. A mean is over fields and currents along x, y and z. These values have no lab check.", "transverse_mean": {"r²SCAN": {"100 T nm": 1.2, "1000 T nm": 24.0}, "PBEsol": {"100 T nm": 1.1, "1000 T nm": 24.0}, "LAK": {"100 T nm": 1.0, "1000 T nm": 23.0}, "HSE06": {"100 T nm": 1.2, "1000 T nm": 24.0}, "r²SCAN with spin–orbit coupling": {"100 T nm": 0.94, "1000 T nm": 24.0}}, "longitudinal_mean": {"r²SCAN": {"100 T nm": 0.41, "1000 T nm": 5.9}, "PBEsol": {"100 T nm": 0.36, "1000 T nm": 6.1}, "LAK": {"100 T nm": 0.32, "1000 T nm": 5.3}, "HSE06": {"100 T nm": 0.39, "1000 T nm": 5.7}, "r²SCAN with spin–orbit coupling": {"100 T nm": 0.28, "1000 T nm": 5.4}}, "in_r²SCAN_at_100_T_nm": {"field along x": {"current along x": 0.36, "current along y": 1.2, "current along z": 0.81}, "field along y": {"current along x": 1.2, "current along y": 0.36, "current along z": 0.81}, "field along z": {"current along x": 1.5, "current along y": 1.5, "current along z": 0.51}}}, "Fermi_surface": {"r²SCAN": {"rho_lambda_1e-16_ohm_m2": {"along a": 7.77, "along c": 8.75, "mean": 8.07}, "mean_speed_1e5_m_s": 15.2, "ballistic_conductance_1e15_S_m2": {"(001)": 0.848, "(100)": 0.903, "(110)": 0.991, "(101)": 0.892, "(111)": 0.98}}, "PBEsol": {"rho_lambda_1e-16_ohm_m2": {"along a": 7.46, "along c": 8.53, "mean": 7.78}, "mean_speed_1e5_m_s": 14.6, "ballistic_conductance_1e15_S_m2": {"(001)": 0.873, "(100)": 0.946, "(110)": 1.03, "(101)": 0.93, "(111)": 1.01}}, "LAK": {"rho_lambda_1e-16_ohm_m2": {"along a": 7.86, "along c": 8.58, "mean": 8.09}, "mean_speed_1e5_m_s": 15.4, "ballistic_conductance_1e15_S_m2": {"(001)": 0.865, "(100)": 0.897, "(110)": 0.986, "(101)": 0.889, "(111)": 0.974}}, "HSE06": {"rho_lambda_1e-16_ohm_m2": {"along a": 7.61, "along c": 8.65, "mean": 7.93}, "mean_speed_1e5_m_s": 16.3, "ballistic_conductance_1e15_S_m2": {"(001)": 0.863, "(100)": 0.925, "(110)": 1.01, "(101)": 0.909, "(111)": 0.997}}, "r²SCAN with spin–orbit coupling": {"rho_lambda_1e-16_ohm_m2": {"along a": 7.91, "along c": 8.81, "mean": 8.19}, "mean_speed_1e5_m_s": 15.0, "ballistic_conductance_1e15_S_m2": {"(001)": 0.84, "(100)": 0.888, "(110)": 0.974, "(101)": 0.88, "(111)": 0.965}}}, "at_0_K": {"Hall_coefficient_1e-10_m3_C": {"r²SCAN": {"equal_mean_free_paths": {"field along a": -0.299, "field along c": -0.161, "mean": -0.253}, "equal_relaxation_times": {"field along a": -0.175, "field along c": -0.013, "mean": -0.121}}}, "largest_change_of_a_component_with_finer_meshes_and_sheets_in_r²SCAN": {"equal_mean_free_paths": {"1e-10_m3_C": 0.001, "percent_of_the_largest_component": 0.4}, "equal_relaxation_times": {"1e-10_m3_C": 0.002, "percent_of_the_largest_component": 0.9}}}, "copper_calculated_likewise": {"Hall_coefficient_at_295_K_1e-10_m3_C": {"with_the_phonons'_scattering": {"r²SCAN": -0.399, "PBEsol": -0.389, "RPBE": -0.477}, "equal_mean_free_paths": {"r²SCAN": -0.357, "PBEsol": -0.358, "LAK": -0.35, "HSE06": -0.375}, "equal_relaxation_times": {"r²SCAN": -0.452, "PBEsol": -0.453, "LAK": -0.444, "HSE06": -0.472}}, "transverse_magnetoresistance_at_100_T_nm_percent": {"r²SCAN": 0.027, "PBEsol": 0.027, "LAK": 0.027, "HSE06": 0.028}}, "structure_in_r²SCAN": {"conventional_cell": {"lengths_A": [3.2201, 3.2201, 4.3762], "angles_deg": [90.0, 90.0, 90.0]}, "primitive_vectors_A": [[3.2201, 0.0, 0.0], [0.0, 3.2201, 0.0], [0.0, 0.0, 4.3762]], "fractional_sites": [["Mg", 0.0, 0.0, 0.0], ["In", 0.5, 0.5, 0.5]]}, "notes_on_the_results": {"doubts": ["The mean Hall coefficient's sign depends on the scattering: r²SCAN's for equal paths is the opposite of that for the phonons' own scattering in RPBE, and so may be wrong.", "In r²SCAN its bands' parts of the mean Hall coefficient for equal paths nearly cancel, so unequal scattering could change even its sign."]}, "run_times": ["r²SCAN relaxation of the crystal, with a search for lower electronic states, in our DFT code (2 atoms): 20 s on 32 vCPUs (AMD EPYC).", "r²SCAN Fermi sheets at 295 K, with their orbits in a magnetic field, in our DFT code, in which at least one calculation stopped for want of memory: 19 s on 16 vCPUs (Intel Xeon).", "r²SCAN Fermi sheets at 295 K, with their orbits in a magnetic field, in our DFT code (2 atoms): 50 s on 16 vCPUs (Intel Xeon).", "r²SCAN Fermi sheets at 0 K, with their orbits in a magnetic field, in our DFT code, 2 runs (2 atoms): 23 to 41 s each on 16 vCPUs (AMD EPYC, Intel Xeon).", "PBEsol Fermi sheets at 295 K, with their orbits in a magnetic field, in our DFT code, in which at least one calculation stopped for want of memory: 62 s on 16 vCPUs (AMD EPYC 9755).", "PBEsol Fermi sheets at 295 K, with their orbits in a magnetic field, in our DFT code (2 atoms): 67 s on 16 vCPUs (Intel Xeon).", "LAK Fermi sheets at 295 K, with their orbits in a magnetic field, in our DFT code (2 atoms): 323 s on 16 vCPUs (AMD EPYC 9755).", "HSE06 Fermi sheets at 295 K, with their orbits in a magnetic field, in our DFT code, in which at least one calculation stopped for want of memory: 15 s on 16 vCPUs (AMD EPYC 9R45).", "HSE06 Fermi sheets at 295 K, with their orbits in a magnetic field, in our DFT code (2 atoms): 35 s on 16 vCPUs (AMD EPYC).", "r²SCAN with spin–orbit coupling Fermi sheets at 295 K, with their orbits in a magnetic field, in our DFT code, in which at least one calculation stopped for want of memory: 35 s on 16 vCPUs (Intel Xeon).", "r²SCAN with spin–orbit coupling Fermi sheets at 295 K, with their orbits in a magnetic field, in our DFT code (2 atoms): 38 s on 16 vCPUs (AMD EPYC 9755).", "r²SCAN phonons and their Hall coefficient, in our DFT code (2 atoms): 257 s on 32 vCPUs (AMD EPYC).", "PBEsol relaxation of the crystal, with a search for lower electronic states, in our DFT code (2 atoms): 17 s on 32 vCPUs (AMD EPYC).", "PBEsol phonons and their Hall coefficient, in our DFT code (2 atoms): 395 s on 32 vCPUs (AMD EPYC 9755).", "RPBE relaxation of the crystal, with a search for lower electronic states, in our DFT code (2 atoms): 42 s on 32 vCPUs (Intel Xeon).", "RPBE phonons and their Hall coefficient, in our DFT code (2 atoms): 475 s on 32 vCPUs (Intel Xeon).", "r²SCAN Fermi sheets at 295 K, for the sum over their triangles, in our DFT code (2 atoms): 154 s on 16 vCPUs (Intel Xeon 6975P-C).", "PBEsol Fermi sheets at 295 K, for the sum over their triangles, in our DFT code (2 atoms): 11 s on 16 vCPUs (AMD EPYC).", "HSE06 Fermi sheets at 295 K, for the sum over their triangles, in our DFT code (2 atoms): 50 s on 16 vCPUs (Intel Xeon).", "r²SCAN with spin–orbit coupling Fermi sheets at 295 K, for the sum over their triangles, in our DFT code (2 atoms): 17 s on 16 vCPUs (AMD EPYC)."]}